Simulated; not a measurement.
{"series": "Ions by the loss of F from AsF₃₋ₙClₙ, in the gas", "what_changes": "the number of F ligands that Cl replaces, n", "about": "These values are gathered from the members' own records, and the series may have further members that aren't given here. A pair of members is compared in the methods that have both. The methods disagree on it if two put it in opposite orders, each by more than any stated margin, and it's otherwise too close to tell if one is within that margin. Signs are counted likewise. A percentage is null where the mean size is within the margin. Agreement between methods doesn't show that they're right.", "quantities": [{"quantity": "the threshold at 0 K of dissociative attachment, with the electron on what is lost, in eV", "methods_and_checks": ["A threshold is the least energy that an electron has to bring for the parts at rest, with no barrier or resonance calculated, and a negative one means that the step gives out energy. Single points in PySCF, in a triple-zeta basis with diffuse functions (quadruple zeta for CCSD(T)), on ωB97X-D3(BJ) structures, with a shared spin–orbit shift and, unless the value is vertical, zero-point energy. A member may never have been made. Each ion has the lowest form that any start reached. Other isomers weren't searched for, and may lie lower. Thresholds of attachment aren't checked against measurements."], "members": [{"member": "e⁻ + AsF3 → AsF2 + F⁻", "ωB97M-V": 1.62, "PBE0-D3(BJ)": 1.61, "r²SCAN-D4": 1.67, "B2GP-PLYP-D3(BJ)": 1.57, "CCSD(T)": 1.69}, {"member": "e⁻ + AsF2Cl → AsFCl + F⁻", "ωB97M-V": 1.4, "PBE0-D3(BJ)": 1.38, "r²SCAN-D4": 1.44, "B2GP-PLYP-D3(BJ)": 1.34, "CCSD(T)": 1.45}, {"member": "e⁻ + AsFCl2 → AsCl2 + F⁻", "ωB97M-V": 1.18, "PBE0-D3(BJ)": 1.16, "r²SCAN-D4": 1.22, "B2GP-PLYP-D3(BJ)": 1.12, "CCSD(T)": 1.21}], "agreement": {"margin": 0.05, "all methods": {"on_each_member's_sign": {"agree": 3, "disagree": 0}, "on_each_pair's_order": {"agree": 3, "disagree": 0}}, "PBE0-D3(BJ) against ωB97M-V": {"on_each_member's_sign": {"agree": 3, "disagree": 0}, "on_each_pair's_order": {"agree": 3, "disagree": 0}, "mean_difference": -0.0167, "mean_absolute_difference_as_percent_of_the_mean_size": 1.2, "mean_absolute_difference_in_changes_between_members_as_percent_of_their_mean_size": 2.3}, "r²SCAN-D4 against ωB97M-V": {"on_each_member's_sign": {"agree": 3, "disagree": 0}, "on_each_pair's_order": {"agree": 3, "disagree": 0}, "mean_difference": 0.0433, "mean_absolute_difference_as_percent_of_the_mean_size": 3.1, "mean_absolute_difference_in_changes_between_members_as_percent_of_their_mean_size": 2.3}, "B2GP-PLYP-D3(BJ) against ωB97M-V": {"on_each_member's_sign": {"agree": 3, "disagree": 0}, "on_each_pair's_order": {"agree": 3, "disagree": 0}, "mean_difference": -0.0567, "mean_absolute_difference_as_percent_of_the_mean_size": 4.0, "mean_absolute_difference_in_changes_between_members_as_percent_of_their_mean_size": 2.3}, "CCSD(T) against ωB97M-V": {"on_each_member's_sign": {"agree": 3, "disagree": 0}, "on_each_pair's_order": {"agree": 3, "disagree": 0}, "mean_difference": 0.05, "mean_absolute_difference_as_percent_of_the_mean_size": 3.6, "mean_absolute_difference_in_changes_between_members_as_percent_of_their_mean_size": 9.1}}}, {"quantity": "the threshold at 0 K of dissociative ionisation, in eV", "methods_and_checks": ["A threshold is the least energy that an electron has to bring for the parts at rest, with no barrier or resonance calculated, and a negative one means that the step gives out energy. Single points in PySCF, in a triple-zeta basis with diffuse functions (quadruple zeta for CCSD(T)), on ωB97X-D3(BJ) structures, with a shared spin–orbit shift and, unless the value is vertical, zero-point energy. A member may never have been made. Each ion has the lowest form that any start reached. Other isomers weren't searched for, and may lie lower. The check that follows covers only the members that are marked as within it. On 16 measured thresholds of dissociative ionisation (of halomethanes, three hydrides and three carbonyls), ωB97M-V is off by a mean of 0.25 eV (2.1%), which passes the limit of 3% that was set beforehand, as do its trends."], "members": [{"member": "e⁻ + AsF3 → AsF2⁺ + F + 2 e⁻", "ωB97M-V": 13.98, "PBE0-D3(BJ)": 13.98, "r²SCAN-D4": 14.11, "B2GP-PLYP-D3(BJ)": 13.98, "CCSD(T)": 14.06}, {"member": "e⁻ + AsF2Cl → AsFCl⁺ + F + 2 e⁻", "ωB97M-V": 13.51, "PBE0-D3(BJ)": 13.47, "r²SCAN-D4": 13.6, "B2GP-PLYP-D3(BJ)": 13.49, "CCSD(T)": 13.58}, {"member": "e⁻ + AsFCl2 → AsCl2⁺ + F + 2 e⁻", "ωB97M-V": 13.12, "PBE0-D3(BJ)": 13.05, "r²SCAN-D4": 13.17, "B2GP-PLYP-D3(BJ)": 13.08, "CCSD(T)": 13.17}], "agreement": {"margin": 0.05, "all methods": {"on_each_member's_sign": {"agree": 3, "disagree": 0}, "on_each_pair's_order": {"agree": 3, "disagree": 0}}, "PBE0-D3(BJ) against ωB97M-V": {"on_each_member's_sign": {"agree": 3, "disagree": 0}, "on_each_pair's_order": {"agree": 3, "disagree": 0}, "mean_difference": -0.0367, "mean_absolute_difference_as_percent_of_the_mean_size": 0.3, "mean_absolute_difference_in_changes_between_members_as_percent_of_their_mean_size": 8.1}, "r²SCAN-D4 against ωB97M-V": {"on_each_member's_sign": {"agree": 3, "disagree": 0}, "on_each_pair's_order": {"agree": 3, "disagree": 0}, "mean_difference": 0.09, "mean_absolute_difference_as_percent_of_the_mean_size": 0.7, "mean_absolute_difference_in_changes_between_members_as_percent_of_their_mean_size": 9.3}, "B2GP-PLYP-D3(BJ) against ωB97M-V": {"on_each_member's_sign": {"agree": 3, "disagree": 0}, "on_each_pair's_order": {"agree": 3, "disagree": 0}, "mean_difference": -0.02, "mean_absolute_difference_as_percent_of_the_mean_size": 0.1, "mean_absolute_difference_in_changes_between_members_as_percent_of_their_mean_size": 4.7}, "CCSD(T) against ωB97M-V": {"on_each_member's_sign": {"agree": 3, "disagree": 0}, "on_each_pair's_order": {"agree": 3, "disagree": 0}, "mean_difference": 0.0667, "mean_absolute_difference_as_percent_of_the_mean_size": 0.5, "mean_absolute_difference_in_changes_between_members_as_percent_of_their_mean_size": 3.5}}}, {"quantity": "the threshold at 0 K of dissociative attachment, with the electron on what remains, in eV", "methods_and_checks": ["A threshold is the least energy that an electron has to bring for the parts at rest, with no barrier or resonance calculated, and a negative one means that the step gives out energy. Single points in PySCF, in a triple-zeta basis with diffuse functions (quadruple zeta for CCSD(T)), on ωB97X-D3(BJ) structures, with a shared spin–orbit shift and, unless the value is vertical, zero-point energy. A member may never have been made. Each ion has the lowest form that any start reached. Other isomers weren't searched for, and may lie lower. Thresholds of attachment aren't checked against measurements."], "members": [{"member": "e⁻ + AsF3 → AsF2⁻ + F", "ωB97M-V": 3.8, "PBE0-D3(BJ)": 3.76, "r²SCAN-D4": 3.94, "B2GP-PLYP-D3(BJ)": 3.85, "CCSD(T)": 3.89}, {"member": "e⁻ + AsF2Cl → AsFCl⁻ + F", "ωB97M-V": 3.26, "PBE0-D3(BJ)": 3.22, "r²SCAN-D4": 3.4, "B2GP-PLYP-D3(BJ)": 3.29, "CCSD(T)": 3.31}, {"member": "e⁻ + AsFCl2 → AsCl2⁻ + F", "note": "The methods disagree on the spin of AsCl2⁻: the triplet is lower in r²SCAN-D4, by up to 0.04 eV. The relaxed AsCl2⁻ is taken as the singlet in every method.", "ωB97M-V": 2.75, "PBE0-D3(BJ)": 2.73, "r²SCAN-D4": 2.89, "B2GP-PLYP-D3(BJ)": 2.77, "CCSD(T)": 2.77}], "agreement": {"margin": 0.05, "all methods": {"on_each_member's_sign": {"agree": 3, "disagree": 0}, "on_each_pair's_order": {"agree": 3, "disagree": 0}}, "PBE0-D3(BJ) against ωB97M-V": {"on_each_member's_sign": {"agree": 3, "disagree": 0}, "on_each_pair's_order": {"agree": 3, "disagree": 0}, "mean_difference": -0.0333, "mean_absolute_difference_as_percent_of_the_mean_size": 1.0, "mean_absolute_difference_in_changes_between_members_as_percent_of_their_mean_size": 1.9}, "r²SCAN-D4 against ωB97M-V": {"on_each_member's_sign": {"agree": 3, "disagree": 0}, "on_each_pair's_order": {"agree": 3, "disagree": 0}, "mean_difference": 0.14, "mean_absolute_difference_as_percent_of_the_mean_size": 4.3, "mean_absolute_difference_in_changes_between_members_as_percent_of_their_mean_size": 0.0}, "B2GP-PLYP-D3(BJ) against ωB97M-V": {"on_each_member's_sign": {"agree": 3, "disagree": 0}, "on_each_pair's_order": {"agree": 3, "disagree": 0}, "mean_difference": 0.0333, "mean_absolute_difference_as_percent_of_the_mean_size": 1.0, "mean_absolute_difference_in_changes_between_members_as_percent_of_their_mean_size": 2.9}, "CCSD(T) against ωB97M-V": {"on_each_member's_sign": {"agree": 3, "disagree": 0}, "on_each_pair's_order": {"agree": 3, "disagree": 0}, "mean_difference": 0.0533, "mean_absolute_difference_as_percent_of_the_mean_size": 1.6, "mean_absolute_difference_in_changes_between_members_as_percent_of_their_mean_size": 6.7}}}]}